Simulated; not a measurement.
{"material": "amorphous Si₁₅Ge₅Se₈₀", "family": "infrared chalcogenide glasses", "design": {"base": "Se", "second": "Ge", "second_percent": 5, "third": "Si", "third_percent": 15, "fourth": null, "fourth_percent": 0}, "nominal_atomic_percent": {"Ge": 5.0, "Se": 80.0, "Si": 15.0}, "method": "One cell of this glass, which learned potentials quenched from the melt and DFT then relaxed. One cell's values scatter about the glass's. The melts were cooled under a load, which was chosen to bring six trial glasses near their measured densities. So fast a quench leaves more disorder than a real glass has, and the composition may really crystallise or unmix. VASP then calculated the cells in r²SCAN+rVV10 at one k-point, without spin. A cell counts as relaxed if no force is over 0.15 eV/Å. A learned potential proposes how the ions follow a strain or a field, and directions in which it slides are pinned. That can leave one cell's modulus a fifth too high. The moduli are Voigt's averages, an upper bound. Neighbours are counted within 0.4 Å of the sum of their covalent radii but not across four-membered rings, and their means are over the atoms. The mean bond length averages each kind of bond's median. The formation energy is from the elements' crystals and molecules, whose runs had their own cutoff and k-meshes, with no correction. The electrons' responses are plain r²SCAN's. The spectrum is of independent electrons on a finer mesh, with the empty bands raised by HSE06's shift. Tauc's line is fitted where α is 100,000 to 400,000 per cm. The index is at 1550 nm, from that spectrum alone. The index leaves out the defects' absorption, below the Tauc gap or under 0.25 eV in r²SCAN. A nearly gapless cell's index can be a fifth from the others'.", "check_against_measurements": {"summary": "Against measurements on chalcogenide films and glasses, this method's mean error, and its root-mean-square error in a change, were: density 3% low and 4% (32 cases, and 1 with no value); Young's modulus 14% low and 20% (32 cases); index 7% high and 11% (18 cases); dielectric constant κ 4% high and 24% (8 cases, and 2 with no value); Tauc gap 22% low and 29% (27 cases). Over amorphous materials of all sorts, they were 1% high and 2% for 50 bond lengths, and 1% high and 13% for 53 coordination numbers. Between like materials the Tauc gap did no better than predicting no change. There were too few cases to judge dielectric constant κ. No formation energy or thermal conductivity was compared.", "properties": {"density": {"bar": "met", "least_change_taken_as_resolved": "10%"}, "Young's modulus": {"bar": "missed, with an error in a change of 20%, against a bar of 13% and 44% for predicting no change", "least_change_taken_as_resolved": "22%"}, "refractive index": {"bar": "missed, with an error in a change of 11%, against a bar of 3.5% and 22% for predicting no change", "least_change_taken_as_resolved": "13%"}, "mean bond length": {"bar": "missed, with an error in a change of 2.7% among films, against a bar of 2% and 22% for predicting no change", "least_change_taken_as_resolved": "4%"}, "mean coordination number": {"bar": "missed, with an error in a change of 13% (15% among films), against a bar of 10% and 69% for predicting no change", "least_change_taken_as_resolved": "17%"}}, "failed": {"Tauc gap, between like materials": "an error in a change of 29%, against a bar of 9% and 24% for predicting no change"}}, "atoms_in_the_cell": {"Ge": 5, "Se": 80, "Si": 15}, "density_g_per_cm3": 3.75, "youngs_modulus_gpa": 10.875, "mean_coordination": 2.4, "mean_bond_length_angstrom": 2.329, "formation_energy_ev_per_atom": -0.193, "bulk_modulus_gpa": 9.421, "shear_modulus_gpa": 4.158, "failures": [], "structure_from_the_learned_potential": {"cubic_cell_side_angstrom": 14.594, "positions_angstrom": {"Ge": [[3.506, 1.384, 6.788], [5.648, 7.618, 2.188], [10.566, 8.193, 8.007], [1.552, 5.393, 6.339], [12.134, 10.204, 10.596]], "Se": [[9.056, 10.322, 12.833], [7.715, 7.625, 3.38], [0.886, 3.464, 7.557], [5.032, 1.366, 4.901], [0.158, 6.228, 4.58], [1.427, 5.587, 2.71], [12.758, 9.483, 2.336], [0.207, 11.789, 6.367], [14.319, 10.409, 11.487], [5.788, 7.326, 8.225], [3.779, 10.367, 0.742], [3.415, 11.41, 11.64], [11.575, 2.826, 13.578], [3.602, 13.875, 7.877], [1.69, 13.114, 5.189], [8.866, 9.79, 8.596], [9.896, 6.259, 13.982], [10.757, 8.949, 12.079], [3.743, 4.95, 5.516], [3.82, 0.608, 11.5], [9.592, 12.545, 3.34], [9.433, 13.231, 6.927], [6.76, 11.024, 3.51], [2.707, 14.096, 2.055], [6.505, 13.008, 10.094], [2.644, 1.865, 1.982], [7.085, 7.998, 11.396], [1.47, 7.038, 8.041], [2.342, 8.739, 6.683], [4.932, 5.35, 1.984], [8.758, 4.297, 11.445], [12.441, 0.901, 6.782], [0.135, 2.674, 14.01], [10.747, 2.991, 3.76], [4.101, 8.284, 3.863], [2.249, 5.819, 13.924], [5.033, 4.912, 11.202], [10.494, 8.746, 2.279], [3.238, 7.893, 11.082], [9.471, 13.505, 14.457], [6.697, 2.211, 1.312], [10.531, 4.823, 5.216], [0.732, 13.354, 2.988], [0.783, 13.582, 9.854], [9.187, 2.48, 8.041], [8.694, 5.565, 2.776], [9.375, 6.293, 8.75], [0.556, 9.634, 5.471], [9.551, 2.463, 0.237], [13.396, 10.149, 0.194], [11.405, 12.381, 9.927], [6.203, 14.475, 1.431], [10.841, 8.136, 5.668], [3.97, 3.013, 8.449], [6.257, 14.067, 5.378], [13.241, 5.913, 12.611], [7.156, 13.711, 14.065], [11.532, 10.393, 5.709], [1.269, 1.719, 6.038], [1.398, 4.398, 10.848], [1.014, 13.37, 13.351], [12.361, 5.357, 1.73], [5.009, 12.265, 4.388], [9.675, 11.233, 0.332], [6.19, 2.842, 13.709], [8.876, 0.854, 11.472], [7.706, 10.211, 5.571], [5.82, 11.218, 8.757], [0.494, 8.553, 14.358], [5.447, 8.831, 0.127], [3.531, 10.854, 9.389], [12.02, 2.688, 10.087], [12.126, 13.384, 11.941], [6.018, 1.911, 8.957], [11.717, 13.446, 3.974], [12.179, 4.604, 6.897], [12.694, 8.641, 8.907], [2.458, 2.187, 14.295], [2.005, 9.008, 1.469], [9.176, 1.475, 4.672]], "Si": [[8.33, 2.574, 12.891], [5.249, 7.066, 10.433], [11.454, 2.67, 7.876], [2.991, 5.736, 11.769], [9.735, 2.597, 10.255], [11.797, 5.022, 14.118], [10.43, 6.545, 1.59], [14.266, 12.684, 11.631], [4.941, 0.012, 9.571], [9.55, 11.529, 5.391], [0.528, 4.66, 12.946], [3.487, 6.089, 3.571], [2.364, 13.462, 11.497], [10.687, 0.048, 5.623], [7.786, 7.864, 9.23]]}}, "structure_relaxed_by_dft": {"cubic_cell_side_angstrom": 14.651, "positions_angstrom": {"Ge": [[3.476, 1.343, 6.826], [5.638, 7.635, 2.196], [10.669, 8.249, 8.07], [1.489, 5.354, 6.317], [12.161, 10.266, 10.685]], "Se": [[9.085, 10.266, 12.911], [7.716, 7.677, 3.389], [0.852, 3.445, 7.612], [4.897, 1.399, 4.854], [0.136, 6.187, 4.534], [1.447, 5.589, 2.675], [12.794, 9.446, 2.388], [0.211, 11.861, 6.165], [14.329, 10.482, 11.618], [5.914, 7.281, 8.301], [3.746, 10.372, 0.762], [3.41, 11.355, 11.77], [11.615, 2.876, 13.666], [3.704, 13.858, 7.858], [1.738, 13.215, 5.062], [8.935, 9.802, 8.669], [9.889, 6.313, 14.107], [10.795, 8.928, 12.109], [3.694, 4.962, 5.551], [3.928, 0.504, 11.499], [9.592, 12.592, 3.366], [9.359, 13.393, 6.937], [6.788, 11.028, 3.52], [2.87, 14.141, 1.895], [6.688, 13.079, 10.05], [2.888, 1.872, 1.792], [7.158, 7.924, 11.495], [1.318, 7.055, 7.986], [2.296, 8.758, 6.711], [4.98, 5.333, 2.034], [8.801, 4.341, 11.564], [12.412, 0.977, 6.801], [0.142, 2.718, 14.072], [10.808, 3.113, 3.817], [4.091, 8.285, 3.884], [2.253, 5.878, 13.969], [5.031, 4.87, 11.289], [10.517, 8.79, 2.363], [3.283, 7.874, 11.037], [9.583, 13.512, 14.416], [6.82, 2.148, 1.367], [10.538, 4.906, 5.303], [0.875, 13.426, 2.811], [0.883, 13.559, 9.873], [9.184, 2.599, 8.101], [8.685, 5.598, 2.846], [9.521, 6.319, 8.842], [0.607, 9.681, 5.36], [9.593, 2.454, 0.28], [13.369, 10.143, 0.223], [11.411, 12.447, 10.036], [6.341, 14.461, 1.413], [10.946, 8.261, 5.719], [3.895, 2.971, 8.506], [6.197, 14.166, 5.189], [13.256, 5.957, 12.703], [7.266, 13.76, 14.065], [11.519, 10.548, 5.85], [1.202, 1.619, 6.156], [1.338, 4.475, 10.904], [1.054, 13.455, 13.393], [12.375, 5.42, 1.778], [4.98, 12.273, 4.272], [9.748, 11.245, 0.304], [6.213, 2.833, 13.859], [8.862, 0.903, 11.518], [7.701, 10.275, 5.615], [5.934, 11.135, 8.946], [0.427, 8.568, 14.448], [5.394, 8.811, 0.119], [3.647, 10.963, 9.477], [12.029, 2.696, 10.148], [12.243, 13.534, 11.959], [6.007, 1.933, 8.938], [11.696, 13.542, 4.004], [12.22, 4.674, 6.972], [12.79, 8.757, 8.969], [2.474, 2.19, 14.197], [1.955, 9.048, 1.492], [9.201, 1.596, 4.664]], "Si": [[8.345, 2.602, 12.994], [5.322, 7.012, 10.5], [11.456, 2.74, 7.934], [2.993, 5.752, 11.81], [9.74, 2.651, 10.326], [11.798, 5.078, 14.221], [10.421, 6.588, 1.668], [14.361, 12.763, 11.666], [5.042, 14.611, 9.545], [9.523, 11.635, 5.449], [0.505, 4.723, 13.023], [3.485, 6.088, 3.58], [2.436, 13.446, 11.555], [10.656, 0.119, 5.634], [7.895, 7.849, 9.329]]}}, "run_times": ["melt and quench on a learned NEP in LAMMPS, and an anneal on PET-MAD-S 1.6, 6 runs (100 atoms): 712 to 1,035 s each on 4 vCPUs (AMD EPYC, Intel Xeon).", "r²SCAN+rVV10 relaxation in VASP, 6 runs (100 atoms): 445 to 2,605 s each on 16 vCPUs (AMD EPYC).", "r²SCAN response to a field in VASP, 4 runs (100 atoms): 1,005 to 1,466 s each on 16 vCPUs (AMD EPYC, Intel Xeon).", "r²SCAN+rVV10 force constants in VASP, 4 runs (100 atoms): 474 to 816 s each on 16 vCPUs (AMD EPYC, Intel Xeon).", "r²SCAN+rVV10 elastic constants in VASP, 6 runs (100 atoms): 719 to 2,366 s each on 16 vCPUs (AMD EPYC, Intel Xeon).", "HSE06 levels in VASP, 4 runs (100 atoms): 200 to 494 s each on 16 vCPUs (AMD EPYC, Intel Xeon).", "r²SCAN optical spectrum in VASP, 4 runs (100 atoms): 425 to 493 s each on 16 vCPUs (AMD EPYC, Intel Xeon)."]}